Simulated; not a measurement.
{"formula": "Sm2O2Te", "space_group": "I4/mmm", "property": "large polarons", "method": {"name": "r²SCAN, by Fröhlich's model and Feynman's solution of it, from the band masses, the Born charges and the vibrations at Γ", "program": "our DFT code", "known_error": "In our tests on six simple semiconductors and halides, the electrons' coupling lay within 20% of the value that follows from measurements in five (listed by Devreese, arXiv:cond-mat/0004497) and was half of it in CuCl (whose measured phonon we took from memory), and holes, edges of d or f bands and compounds of Pb, Bi or Po weren't tested; none of those tests used our PAW files with 4f in the core."}, "notes": ["Spin–orbit coupling is left out. Where an edge is made of the levels of Te, other than s levels, it can change that carrier's mass severalfold, and the other values change with the mass.", "With 4f held in the core, the band edges are those of the other electrons, and the real crystal may have a 4f level between them.", "Masses are in electron masses, at the polar phonons' energy from each band edge, and α is the Fröhlich coupling. The model leaves out short-range forces, which can trap a carrier whatever its α.", "Here k is in the reciprocal vectors of the cell that is given.", "The remaining notes are on the crystal's structure and ground state.", "Sm is calculated as trivalent, with its 4f electrons held in the core, so their moment and levels are left out. Its PAW file is pslibrary's, regenerated with an added f projector that was set by agreement with VASP.", "Sm's empty 4f level may really lie below the conduction band, and narrow the gap.", "The gap in r²SCAN is typically 20 to 30% too narrow, by our tests.", "The ground state's values with spin–orbit coupling are our DFT code's without it, plus the changes that VASP finds in r²SCAN, since our DFT code can't add it with our PAW files that hold 4f electrons in the core."], "structure": {"cell": {"a": 4.003, "c": 12.748}, "sites": [["Sm", "4e", 0, 0, 0.339], ["O", "4d", 0, 0.5, 0.25], ["Te", "2a", 0, 0, 0]], "relaxed_in": "r²SCAN", "starting_structure": "a measured one from the Crystallography Open Database"}, "values": {"electron_frohlich_coupling": 5.04, "electron_polaron_binding_meV": 183, "electron_polaron_mass_m_e": 14, "hole_frohlich_coupling": 2.03, "hole_polaron_binding_meV": 70, "hole_polaron_mass_m_e": 0.89, "mean_longitudinal_polar_phonon_meV": 33}, "ground_state": {"method": "r²SCAN", "program": "our DFT code", "energy_above_hull_meV_per_atom": 0, "magnetic_order_without_4f_moments": "none"}, "notes_on_the_results": {"notes": ["ε∞ is 6.30 and ε₀ is 20.6, and 1/ε∞ − 1/ε₀, as a mean over directions, is 0.110. The longitudinal polar modes that screen most lie between 11 and 66 meV. One mean stands for them only roughly.", "Electrons, at the zone-boundary point k = (0.5, 0.5, 0): the conductivity mass is 2.9, and α uses ⟨√m⟩² = 4.5. Summed over the polar modes, α is 5.04, and with a mean phonon of 34 meV the length √(ħ/2mω) is 5.0 Å. The polaron is bound by 183 meV, and its mass is 14. By direction and band, the masses run from about 2.2 to 18 or more, so one mass stands for them only roughly. So heavy a carrier, with so short a length, may really be a small polaron, which this model doesn't describe.", "Holes, at a point near k = (0.4, 0, 0): the conductivity mass is 0.46, and α uses ⟨√m⟩² = 0.72. Summed over the polar modes, α is 2.03, and with a mean phonon of 34 meV the length √(ħ/2mω) is 12.5 Å. The polaron is bound by 69.9 meV, and its mass is 0.89. With the band's anisotropy, the coupling is taken to add to the polaron's mass as α = 3.09 would in a round band. By direction and band, the masses run from about 0.18 to 2.4 or more, so one mass stands for them only roughly."]}, "run_times": {"this_property": ["Our DFT code, r²SCAN DFPT Γ-point phonons, permittivity and Born charges with their ground state (5 atoms, 147 k-points, 256-point k-mesh for the field's response in a reduced basis, 1,440-point k-mesh for the sum of the electric susceptibility): 3.3 min on 4 vCPUs (AMD EPYC).", "Our DFT code, r²SCAN single point with band energies, 2 runs (5 atoms, 100 k-points): 6 s (bands at 42 k-points) and 7 s (bands at 98 k-points) on 4 vCPUs (AMD EPYC).", "Together these used 14 vCPU-minutes."]}}